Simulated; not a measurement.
{"formula": "Ba(ClO3)2", "space_group": "Fdd2", "property": "relaxed structure and formation energy", "method": {"name": "r²SCAN", "program": "dft", "known_error": "On oxides and halides in our tests, it missed measured formation enthalpies by 0.07 eV per atom and volumes by 1% on average. Its competing phases and elements may have used any of our builds. Put on one zero, their energies agreed within 0.13 meV per atom in nine of ten, but about one magnetic run in fifty ended in another state."}, "notes": ["A learned potential took the relaxation's first steps, and DFT finished it. No distortion of lower symmetry was looked for, except any that an order of spins or orbitals brings, so the crystal may be unstable against one.", "The hull is built from a list of measured and predicted phases of these elements, in the same method. Most of those were relaxed by a learned potential and then loosely by DFT, which in a few left the potential's cell as it was.", "A label such as O1 counts that element's sites, in the structure's order.", "The formation energy is relative to bcc Ba, Cl₂ molecules and O₂ molecules.", "The gap in r²SCAN is typically 20 to 30% too narrow, by our tests."], "values": {"formation_energy_eV_per_atom": -0.872, "energy_above_hull_meV_per_atom": 131, "cohesive_energy_eV_per_atom": 3.28, "band_gap_eV": 5.88, "gap_is_direct": false, "least_direct_gap_eV": 5.98, "density_g_per_cm3": 3.31, "volume_Å3_per_atom": 16.98, "magnetic_order": "none", "dimensions_of_bonding": 3, "is_polar": true, "nearest_neighbours_Å": {"Cl–O": 1.47, "Ba–O": 2.77}, "neighbours": {"Ba": "10 O at 2.77 to 3.06 Å", "Cl": "3 O (1 at 1.47, 1 at 1.50 and 1 at 1.51 Å)", "O1": "1 Cl at 1.50 Å and 2 Ba at 2.82 and 3.06 Å", "O2": "1 Cl at 1.51 Å and 2 Ba at 2.80 and 2.83 Å", "O3": "1 Cl at 1.47 Å and 1 Ba at 2.77 Å"}, "lowest_mixture_of_other_formulas": [{"formula": "O2", "space_group": "C2/m", "share_of_atoms": 0.667, "formation_energy_eV_per_atom": -0.028, "structure_is_from": "the Materials Project"}, {"formula": "BaCl2", "space_group": "Fm-3m", "share_of_atoms": 0.333, "formation_energy_eV_per_atom": -2.951, "structure_is_from": "the Materials Project"}], "energy_above_that_mixture_meV_per_atom": 131}, "measured": ["Measured on Ba(ClO3)2 (phase not stated): formation enthalpy -181.7 kcal/mol (298 K).", "Measured on Ba(ClO3)2 (phase not stated): formation enthalpy -755 kJ/mol."], "structure": {"cell": {"a": 11.821, "b": 13.448, "c": 7.692}, "sites": [["Ba", "8a", 0, 0, 0], ["Cl", "16b", 0.0504, 0.2304, 0.6898], ["O", "16b", 0.0224, 0.3575, 0.2329], ["O", "16b", 0.0331, 0.1922, 0.1303], ["O", "16b", 0.1194, 0.2032, 0.5374]], "relaxed_in": "r²SCAN", "before_relaxation": {"source": "a calculated one from the Materials Project", "space_group": "Fdd2", "cell": {"a": 11.826, "b": 13.447, "c": 7.675}, "sites": [["Ba", "8a", 0, 0, 0], ["Cl", "16b", 0.0507, 0.2298, 0.69], ["O", "16b", 0.0222, 0.3579, 0.2324], ["O", "16b", 0.0323, 0.1929, 0.1299], ["O", "16b", 0.12, 0.2026, 0.5382]]}}, "notes_on_the_results": {"notes": ["Through its 10 O, Ba shares edges with 4 Ba and 2 Cl, and corners with 6 Cl. Through its 3 O, Cl shares an edge with 1 Ba, and corners with 3 Ba.", "The BaCl₂ in the mixture lies 4 meV per atom below its usual form, which is in space group Pnma (COD 1528836).", "Another structure of this formula, one built by analogy with a form of BaBr₂O₆, in space group C2/c, lies 2 meV per atom below the crystal, which counts as a tie, and its volume is about 2% larger.", "The relaxed crystal is itself among the listed phases, one from the Materials Project, and the Materials Project or the COD lists a sample in its space group.", "No moments survive from a start with parallel spins.", "The band gap is indirect, from Γ to the zone-boundary point k = (1, 0, 0). The least direct gap lies at the zone-boundary point k = (1, 0, 0). Here k is in the reciprocal axes of the conventional cell."]}, "run_times": {"relaxation_and_ground_state": ["r²SCAN single point (18 atoms, 32 k-points, spin-polarised): 18 s on 4 vCPUs (AMD EPYC).", "r²SCAN single point (18 atoms, 189 k-points): 11 s on 16 vCPUs (AMD EPYC).", "r²SCAN relaxation (18 atoms, 32 k-points, 8 steps): 43 s on 4 vCPUs (AMD EPYC).", "r²SCAN single point with band energies (18 atoms, 32 k-points, bands at 65 k-points): 16 s on 16 vCPUs (AMD EPYC).", "r²SCAN single point with band energies (18 atoms, 32 k-points, bands at 17 k-points): 18 s on 4 vCPUs (AMD EPYC).", "Together these used 12 vCPU-minutes."]}}